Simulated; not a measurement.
{"what": "The passage of one CO₂ molecule from the gas through hexagonal bilayer SiO₂ with no defect.", "series": ["Gases through hexagonal bilayer SiO₂ with no defect (the gas changes)", "CO₂ through openings in hexagonal bilayer SiO₂ (the opening changes)", "CO₂ through sheets with no defect (the sheet changes)"], "method": "Plane-wave PAW DFT in VASP 6.6.1, with Gaussian smearing of 0.01 eV, and a correction of the energy for the cell's dipole. Structures, and every value that names no other method, are from r²SCAN+rVV10 on Γ alone, at its own lattice constant. Structures, paths and vibrations are on quicker settings (450 eV, coarser grids and softer datasets), and the values under energies are single points at 500 eV. At each minimum and top the next lower total moment was tried too. So was the next higher, if the free guest and the empty sheet have that much, if moments were opposed, or if the gap for turning a spin was under 1.2 eV. Where a low-lying state had two or more unpaired electrons on separate atoms, one start with those opposed was tried as well. The values of HSE06+D3(BJ), rev-vdW-DF2, RPBE+D3(0) are single points at those structures, from r²SCAN+rVV10's lowest spin state and any of another total within 0.4 eV, and not their own minima or saddles. D3 is added by the library dftd3, with no three-body term. The periodic cell is neutral, with one guest, and the sheet free-standing, with no substrate or field. Spin is collinear, with no spin–orbit coupling. Energies are static, with no zero-point or thermal terms, except where they say so.", "search": "The learned potential PET-MAD-S 1.6 proposed the structures. It relaxed the gas from 36 random places and turns within the sheet, each at a fixed height and within 2.8 Å of the cell's middle, and from ten above it. From 3 of the lowest of those in which the gas and the sheet stayed whole, it pulled the gas out to both sides, which gave 3 whole ways through. r²SCAN+rVV10 followed the lowest from end to end, by our own optimiser: each image was relaxed across the path, with a spring to its proposed place, and the saddles of any highest humps were then converged with no spring. A saddle's order was tested only in the gas's own vibrations. Minima were relaxed in r²SCAN+rVV10 with every atom free and the cell fixed. No way was tried on which the gas comes out in pieces or changes atoms with the sheet, and reactions weren't searched for, so a lower route or minimum may exist.", "lab_check": "This kind missed four of its five marks against measurements, in r²SCAN+rVV10, one of them only for want of two rates. The barriers out of bilayer silica's cage for Ar, Kr and Xe are 1% under, 11% over and 22% over those that we infer from release temperatures on Ru (Zhong et al., Adv. Funct. Mater. 29, 1806583), so their rise from Ar to Xe is 57% too steep. Ten wells on graphene are 19% deeper in all than values scaled from graphite's, and neon's twice as deep. Three wells' heights are within 4%. Of twelve measured limits on rates through perfect sheets, ten are met, and for two we have no rate. We found no measured barrier for a known vacancy, boundary or hole, so those are unchecked.", "known_errors": "The search can miss a lower path or minimum. Eight random cases were searched again, harder and from another seed: seven gave the same within 2 meV, and one a top 16% higher. In cells 1.8 times as large, three cases on graphene and h-BN had tops and wells within 7%. The other functionals are at the main one's lattice constant, so part of their spread is strain. In graphene and h-BN, RPBE gains about 0.8 eV for each Å by which the sheet's bonds lengthen in all, which can be most of a low barrier, and rev-vdW-DF2 a third of that. On the chalcogenides that turns the relaxations' noise into up to 0.01 eV, or all of helium's well. ", "definitions": "Energies count from the free, relaxed gas and the empty sheet, unless they say otherwise. The path runs from above the sheet to below it. A height is that of the gas's centre of mass over the sheet's middle plane, as that lies about the opening. A well is a minimum in which the gas is whole, and none of its atoms lies within 1.2 times their covalent radii's sum of one of the sheet's. A minimum that fails that test counts as bonded, but for a noble gas's. The energy that is simply called the well's is that of the lowest before the path's first hump, or where the faces are alike, of any deeper one after its last, whose mirror image would come first. One within the opening is any between the first and last humps, and can lie outside the sheet. The contacts are the shortest, and the tightest for the atoms' covalent radii, and needn't be whole shells. An element's widening is the mean move, away from the gas and within the sheet's plane, of its atom that is nearest to the gas and any up to 0.3 Å further. A tilt is the angle of the molecule's axis from the upward normal.", "empty_sheet": {"cell": "Si28O56", "lattice_constant_A": 5.261, "faces_are_alike": true, "widest_straight_channel_radius_to_the_nuclei_A": 2.61, "cell_moment_muB": 0, "gap_between_the_cells_levels_at_Γ_eV": {"r²SCAN+rVV10": 6.09, "HSE06+D3(BJ)": 7.34}}, "free_gas": {"bonds_A": ["C–O 1.168", "C–O 1.168"], "moment_muB": 0}, "energies": {"top_over_the_free_gas_eV": {"r²SCAN+rVV10": 0.52, "HSE06+D3(BJ)": 0.81, "rev-vdW-DF2": 0.74, "RPBE+D3(0)": 0.95}, "well_over_the_free_gas_eV": {"r²SCAN+rVV10": -0.199, "HSE06+D3(BJ)": -0.171, "rev-vdW-DF2": -0.152, "RPBE+D3(0)": -0.156}, "well_within_the_opening_over_the_free_gas_eV": {"r²SCAN+rVV10": 0.015, "HSE06+D3(BJ)": 0.237, "rev-vdW-DF2": 0.198, "RPBE+D3(0)": 0.395}, "top_over_the_well_eV": {"r²SCAN+rVV10": 0.72, "HSE06+D3(BJ)": 0.98, "rev-vdW-DF2": 0.89, "RPBE+D3(0)": 1.1}, "top_over_the_well_within_the_opening_eV": {"r²SCAN+rVV10": 0.5, "HSE06+D3(BJ)": 0.57, "rev-vdW-DF2": 0.54, "RPBE+D3(0)": 0.55}}, "agreement": {"top_over_the_free_gas": "The 4 functionals span 0.43 eV (83% of r²SCAN+rVV10's value), and agree on the sign.", "well_over_the_free_gas": "The 4 functionals span 0.047 eV (24% of r²SCAN+rVV10's value), and agree on the sign."}, "the_gas's_vibrations_per_cm": {"about": "Harmonic, with the sheet held still, and negative where imaginary. Those under about 100 are within the noise.", "free": [648, 653, 1353, 2419], "at_the_top": [121, 137, 250, 259, 630, 631, 1351, 2417], "along_the_path": -109}, "what_zero_point_energy_would_add_to_the_top_eV": 0.045, "rates": {"about": "Passages a second through one opening, from the gas at 1 bar, by harmonic transition-state theory with no tunnelling: the prefactor times exp(−top/kT). The prefactor has the ideal gas's free energy, and its vibrations and zero-point energy, free and at the top, with the sheet held still and soft or imaginary modes taken as at least 50 cm⁻¹. It counts one saddle, however many alike there are, and assumes that the opening is empty, so it's rough, by a factor of ten or more. A method whose rate would exceed that at which the gas arrives at the channel is left out.", "at_25_C": {"the_gas's_entropy_J_per_mol_K": 214, "log10_of_arrivals_per_s": 8.7, "log10_of_the_prefactor_per_s": 3.5, "log10_of_the_rate_per_s": {"r²SCAN+rVV10": -5.3, "HSE06+D3(BJ)": -10.2, "rev-vdW-DF2": -9.0, "RPBE+D3(0)": -12.5}, "spread_in_decades": 7.3}, "at_400_C": {"the_gas's_entropy_J_per_mol_K": 249, "log10_of_arrivals_per_s": 8.5, "log10_of_the_prefactor_per_s": 4.1, "log10_of_the_rate_per_s": {"r²SCAN+rVV10": 0.2, "HSE06+D3(BJ)": -2.0, "rev-vdW-DF2": -1.5, "RPBE+D3(0)": -3.0}, "spread_in_decades": 3.2}}, "well_before_the_top": {"height_A": 4.55, "tilt_degrees": 65, "own_bonds_A": ["C–O 1.168", "C–O 1.169"], "closest_contacts_A": ["C to O 3.02", "C to O 3.02", "C to Si 3.58", "O to Si 3.58", "O to O 3.19", "O to O 3.20"], "bader_charge_e": -0.01, "largest_move_of_a_sheet_atom_A": 0.03, "cell_moment_muB": 0, "gap_between_the_cells_levels_at_Γ_eV": {"r²SCAN+rVV10": 6.09, "HSE06+D3(BJ)": 7.34}}, "well_within_the_opening": {"height_A": -2.51, "tilt_degrees": 0, "own_bonds_A": ["C–O 1.180", "C–O 1.159"], "closest_contacts_A": ["C to O 2.69", "C to O 2.69", "C to O 2.69", "C to O 2.69", "C to O 2.69", "C to O 2.69"], "bader_charge_e": -0.04, "widening_A": {"O": 0.03}, "largest_move_of_a_sheet_atom_A": 0.06, "cell_moment_muB": 0, "gap_between_the_cells_levels_at_Γ_eV": {"r²SCAN+rVV10": 6.15, "HSE06+D3(BJ)": 7.39}}, "top_of_the_path": {"height_A": -1.11, "tilt_degrees": 0, "own_bonds_A": ["C–O 1.175", "C–O 1.161"], "closest_contacts_A": ["O to O 2.68", "O to O 2.68", "O to O 2.68", "O to O 2.68", "O to O 2.68", "O to O 2.68", "C to Si 3.11", "C to Si 3.12", "C to Si 3.11", "C to Si 3.11", "C to Si 3.11", "C to Si 3.11"], "bader_charge_e": -0.05, "widening_A": {"O": 0.05, "Si": 0.02}, "largest_move_of_a_sheet_atom_A": 0.08, "cell_moment_muB": 0, "gap_between_the_cells_levels_at_Γ_eV": {"r²SCAN+rVV10": 6.11, "HSE06+D3(BJ)": 7.35}, "energy_of_deforming_the_sheet_alone_eV": 0.09}, "path": {"about": "In r²SCAN+rVV10 on the quicker settings, with the smearing's entropy. Here energies count from the first image, in which the gas is already near the sheet, at about -0.08 eV from the free gas. The images include the saddles that were climbed. The others are only roughly relaxed, on springs, and can lie a few per cent over those. Of two humps that mirror each other only one was climbed. ", "images_height_A": [5.85, 5.28, 4.67, 4.5, 3.93, 3.35, 2.79, 2.23, 1.66, 1.09, 0.52, -0.04, -0.6, -1.11, -1.73, -2.3, -2.87, -3.43, -4.0, -4.55, -4.71, -5.28, -5.85], "images_eV": [0.0, -0.04, -0.07, -0.01, 0.12, 0.19, 0.12, 0.13, 0.41, 0.61, 0.36, 0.14, 0.41, 0.61, 0.37, 0.11, 0.13, 0.19, 0.1, -0.02, -0.08, -0.04, 0.0], "images_tilt_degrees": [31, 33, 37, 9, 2, 1, 0, 0, 0, 0, 0, 0, 0, 0, 0, 0, 0, 1, 3, 14, 40, 42, 41], "saddles": [{"height_A": -1.11, "eV": 0.61}]}, "structures": {"about": "Cartesian positions in Å, from r²SCAN+rVV10, of the guest and then of 24 of the sheet's atoms about its way.", "cell": [[13.154, 4.557, 0.0], [-10.523, 9.113, 0.0], [0.0, 0.0, 18.0]], "empty": ["Si 2.63 1.52 1.61", "Si 2.63 1.52 -1.61", "O 1.33 2.30 2.15", "O 1.30 2.26 -2.15", "O 2.61 0.00 2.15", "O 2.65 0.00 -2.15", "O -1.30 2.26 2.15", "O -1.33 2.30 -2.15", "Si -2.63 -1.52 1.61", "O -2.63 -1.52 0.00", "Si -2.63 -1.52 -1.61", "Si 0.00 -3.04 1.61", "Si 0.00 -3.04 -1.61", "O -1.30 -2.26 2.15", "O -1.33 -2.30 -2.15", "Si -2.63 1.52 1.61", "O -2.63 1.52 0.00", "O -2.65 0.00 2.15", "O -2.61 0.00 -2.15", "Si 2.63 -1.52 1.61", "O 2.63 -1.52 0.00", "Si 2.63 -1.52 -1.61", "O 1.33 -2.30 2.15", "O 1.30 -2.26 -2.15"], "well_before_the_top": ["C 0.00 -0.99 4.55", "O -0.01 -2.04 5.05", "O 0.01 0.07 4.05", "Si 2.63 1.52 1.61", "Si 2.63 1.52 -1.61", "O 1.32 2.28 2.15", "O 1.29 2.24 -2.14", "O 2.64 0.00 2.15", "O 2.68 0.00 -2.15", "O -1.32 2.28 2.15", "O -1.34 2.32 -2.15", "Si -2.63 -1.52 1.61", "O -2.63 -1.52 0.00", "Si -2.63 -1.52 -1.62", "Si 0.00 -3.04 1.61", "Si 0.00 -3.04 -1.62", "O -1.31 -2.27 2.15", "O -1.34 -2.32 -2.15", "Si -2.63 1.52 1.61", "O -2.63 1.51 0.00", "O -2.64 0.00 2.15", "O -2.58 0.00 -2.15", "Si 2.63 -1.52 1.61", "O 2.63 -1.52 0.00", "Si 2.63 -1.52 -1.62", "O 1.31 -2.27 2.15", "O 1.29 -2.24 -2.15"], "well_within_the_opening": ["C 0.00 0.00 -2.52", "O 0.00 0.00 -1.34", "O 0.00 0.00 -3.68", "Si 2.63 1.52 1.61", "Si 2.64 1.53 -1.61", "O 1.33 2.31 2.14", "O 1.33 2.31 -2.15", "O 2.59 0.00 2.14", "O 2.66 0.00 -2.15", "O -1.30 2.24 2.14", "O -1.34 2.31 -2.15", "Si -2.63 -1.52 1.61", "O -2.64 -1.53 0.00", "Si -2.64 -1.53 -1.61", "Si 0.00 -3.04 1.61", "Si 0.00 -3.05 -1.61", "O -1.29 -2.24 2.14", "O -1.33 -2.31 -2.15", "Si -2.63 1.52 1.61", "O -2.64 1.52 0.00", "O -2.67 0.00 2.14", "O -2.67 0.00 -2.15", "Si 2.63 -1.52 1.61", "O 2.64 -1.52 0.00", "Si 2.65 -1.52 -1.61", "O 1.34 -2.31 2.14", "O 1.34 -2.31 -2.15"], "top_of_the_path": ["C 0.00 0.00 -1.11", "O 0.00 0.00 0.07", "O 0.00 0.00 -2.27", "Si 2.63 1.53 1.61", "Si 2.66 1.55 -1.61", "O 1.32 2.29 2.13", "O 1.33 2.33 -2.12", "O 2.63 0.00 2.13", "O 2.68 0.01 -2.12", "O -1.32 2.28 2.13", "O -1.35 2.32 -2.12", "Si -2.63 -1.53 1.61", "O -2.67 -1.55 0.00", "Si -2.66 -1.55 -1.61", "Si 0.00 -3.04 1.61", "Si 0.01 -3.07 -1.61", "O -1.31 -2.28 2.13", "O -1.33 -2.32 -2.12", "Si -2.64 1.52 1.61", "O -2.67 1.54 0.00", "O -2.64 0.00 2.13", "O -2.68 -0.01 -2.12", "Si 2.64 -1.52 1.61", "O 2.68 -1.54 0.00", "Si 2.67 -1.53 -1.61", "O 1.32 -2.28 2.13", "O 1.35 -2.32 -2.12"]}, "run_times": ["r²SCAN+rVV10 relaxations of the perfect sheet's unit in VASP, at eight lattice constants (12 atoms): 2,775 s on 8 vCPUs (AMD EPYC).", "r²SCAN+rVV10 relaxation in VASP, with any trials of other spin states, 5 runs (84 to 87 atoms): 390 to 3,109 s each on 16 vCPUs (AMD EPYC, Intel Xeon).", "r²SCAN+rVV10 relaxation in VASP, with any trials of other spin states (3 atoms): 222 s on 8 vCPUs (AMD EPYC).", "a search for resting places and paths, by the learned potential PET-MAD-S 1.6 (87 atoms): 808 s on 8 vCPUs (AMD EPYC).", "r²SCAN+rVV10 relaxation of one image across its path, in VASP, 23 runs (87 atoms): 232 to 579 s each on 16 vCPUs (AMD EPYC, Intel Xeon).", "r²SCAN+rVV10 search for a saddle in VASP, with the guest's vibrations and any trials of other spin states there (87 atoms): 1,635 s on 16 vCPUs (Intel Xeon).", "single points in VASP, with any trials of other spin states, by r²SCAN+rVV10, rev-vdW-DF2, RPBE+D3(0), 4 runs (84 to 87 atoms): 644 to 1,398 s each on 16 vCPUs (AMD EPYC, Intel Xeon).", "single points in VASP, with any trials of other spin states, by r²SCAN+rVV10, HSE06+D3(BJ), 4 runs (84 to 87 atoms): 429 to 560 s each on 32 vCPUs (AMD EPYC, Intel Xeon).", "single points in VASP, with any trials of other spin states, by r²SCAN+rVV10 (84 atoms): 352 s on 16 vCPUs (Intel Xeon).", "the guest's vibrations by finite differences, in r²SCAN+rVV10, in VASP (3 atoms): 1,018 s on 8 vCPUs (AMD EPYC).", "single points in VASP, with any trials of other spin states, by r²SCAN+rVV10, rev-vdW-DF2, RPBE+D3(0) (3 atoms): 198 s on 8 vCPUs (Intel Xeon).", "single points in VASP, with any trials of other spin states, by r²SCAN+rVV10, HSE06+D3(BJ) (3 atoms): 185 s on 8 vCPUs (AMD EPYC).", "single points in VASP, with any trials of other spin states, by r²SCAN+rVV10 (3 atoms): 65 s on 8 vCPUs (Intel Xeon)."]}